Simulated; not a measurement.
{"formula": "C2H3N3OS", "space_group": "P-1", "property": "electric field gradients and quadrupole couplings", "method": {"name": "r²SCAN+rVV10", "program": "dft", "known_error": "In our tests on 74 crystals, 83 quadrupole couplings of various elements lay typically 10% from the measured ones, and within 25% four times in five, though small ones can be far off."}, "notes": ["The gradients are for atoms at rest. Vzz is the tensor's principal value of largest size. A coupling is the size of eQVzz/h, for the isotope's tabulated quadrupole moment Q (Stone, IAEA, INDC(NDS)-0833, 2021). A site's number counts its element's sites in the structure's order.", "Our tests had no ²H, and no ¹⁴N in a molecule. Where water or a CH₃, NH₃ or NH₄ group turns, a measured coupling is an average, and can be far smaller.", "The remaining notes are on the crystal's structure and ground state.", "In a crystal of molecules, the gap in r²SCAN+rVV10 was typically 35 to 45% narrower than by G₀W₀ in our tests."], "caution": "Some of these results are doubtful; see the notes after them.", "values": {"sites": {"C1": {"Vzz_1e21_V_per_m2": -1.46, "asymmetry": 0.32}, "C2": {"Vzz_1e21_V_per_m2": -1.69, "asymmetry": 0.81}, "C3": {"Vzz_1e21_V_per_m2": -1.47, "asymmetry": 0.35}, "C4": {"Vzz_1e21_V_per_m2": -1.72, "asymmetry": 0.79}, "C5": {"Vzz_1e21_V_per_m2": -1.67, "asymmetry": 0.84}, "C6": {"Vzz_1e21_V_per_m2": -1.48, "asymmetry": 0.41}, "H1": {"Vzz_1e21_V_per_m2": 3.5, "asymmetry": 0.19, "isotope": "2H", "quadrupole_coupling_size_MHz": 0.242, "highest_NQR_line_MHz": 0.193}, "H2": {"Vzz_1e21_V_per_m2": 2.33, "asymmetry": 0.28, "isotope": "2H", "quadrupole_coupling_size_MHz": 0.161, "highest_NQR_line_MHz": 0.132}, "H3": {"Vzz_1e21_V_per_m2": 3.55, "asymmetry": 0.18, "isotope": "2H", "quadrupole_coupling_size_MHz": 0.245, "highest_NQR_line_MHz": 0.195}, "H4": {"Vzz_1e21_V_per_m2": 2.38, "asymmetry": 0.27, "isotope": "2H", "quadrupole_coupling_size_MHz": 0.164, "highest_NQR_line_MHz": 0.134}, "H5": {"Vzz_1e21_V_per_m2": 3.62, "asymmetry": 0.18, "isotope": "2H", "quadrupole_coupling_size_MHz": 0.25, "highest_NQR_line_MHz": 0.199}, "H6": {"Vzz_1e21_V_per_m2": 2.32, "asymmetry": 0.28, "isotope": "2H", "quadrupole_coupling_size_MHz": 0.16, "highest_NQR_line_MHz": 0.132}, "H7": {"Vzz_1e21_V_per_m2": 3.46, "asymmetry": 0.2, "isotope": "2H", "quadrupole_coupling_size_MHz": 0.239, "highest_NQR_line_MHz": 0.191}, "H8": {"Vzz_1e21_V_per_m2": 3.38, "asymmetry": 0.18, "isotope": "2H", "quadrupole_coupling_size_MHz": 0.234, "highest_NQR_line_MHz": 0.186}, "H9": {"Vzz_1e21_V_per_m2": 3.5, "asymmetry": 0.17, "isotope": "2H", "quadrupole_coupling_size_MHz": 0.242, "highest_NQR_line_MHz": 0.192}, "O1": {"Vzz_1e21_V_per_m2": -10.8, "asymmetry": 1.0, "isotope": "17O", "quadrupole_coupling_size_MHz": 6.67, "highest_NQR_line_MHz": 1.77}, "O2": {"Vzz_1e21_V_per_m2": 10.7, "asymmetry": 1.0, "isotope": "17O", "quadrupole_coupling_size_MHz": 6.64, "highest_NQR_line_MHz": 1.76}, "O3": {"Vzz_1e21_V_per_m2": 10.9, "asymmetry": 0.98, "isotope": "17O", "quadrupole_coupling_size_MHz": 6.72, "highest_NQR_line_MHz": 1.78}, "N1": {"Vzz_1e21_V_per_m2": -8.85, "asymmetry": 0.35, "Vzz_axis": "at 81° to the line to its nearest atom, an H", "isotope": "14N", "quadrupole_coupling_size_MHz": 4.37, "highest_NQR_line_MHz": 3.66}, "N2": {"Vzz_1e21_V_per_m2": 8.89, "asymmetry": 0.24, "Vzz_axis": "at 50° to its shortest bond (to C)", "isotope": "14N", "quadrupole_coupling_size_MHz": 4.4, "highest_NQR_line_MHz": 3.56}, "N3": {"Vzz_1e21_V_per_m2": 8.97, "asymmetry": 0.18, "Vzz_axis": "at 50° to its shortest bond (to C)", "isotope": "14N", "quadrupole_coupling_size_MHz": 4.43, "highest_NQR_line_MHz": 3.52}, "N4": {"Vzz_1e21_V_per_m2": -8.3, "asymmetry": 0.84, "Vzz_axis": "at 86° to the line to its nearest atom, an H", "isotope": "14N", "quadrupole_coupling_size_MHz": 4.1, "highest_NQR_line_MHz": 3.94}, "N5": {"Vzz_1e21_V_per_m2": -8.18, "asymmetry": 0.86, "Vzz_axis": "at 88° to the line to its nearest atom, an H", "isotope": "14N", "quadrupole_coupling_size_MHz": 4.05, "highest_NQR_line_MHz": 3.9}, "N6": {"Vzz_1e21_V_per_m2": -8.14, "asymmetry": 0.86, "Vzz_axis": "at 89° to the line to its nearest atom, an H", "isotope": "14N", "quadrupole_coupling_size_MHz": 4.02, "highest_NQR_line_MHz": 3.88}, "N7": {"Vzz_1e21_V_per_m2": -9.07, "asymmetry": 0.33, "Vzz_axis": "at 83° to the line to its nearest atom, an H", "isotope": "14N", "quadrupole_coupling_size_MHz": 4.48, "highest_NQR_line_MHz": 3.73}, "N8": {"Vzz_1e21_V_per_m2": 8.69, "asymmetry": 0.3, "Vzz_axis": "at 50° to its shortest bond (to C)", "isotope": "14N", "quadrupole_coupling_size_MHz": 4.3, "highest_NQR_line_MHz": 3.55}, "N9": {"Vzz_1e21_V_per_m2": -8.57, "asymmetry": 0.39, "Vzz_axis": "at 76° to the line to its nearest atom, an H", "isotope": "14N", "quadrupole_coupling_size_MHz": 4.24, "highest_NQR_line_MHz": 3.59}, "S1": {"Vzz_1e21_V_per_m2": -17.8, "asymmetry": 0.91, "isotope": "33S", "quadrupole_coupling_size_MHz": 29.9, "highest_NQR_line_MHz": 16.9}, "S2": {"Vzz_1e21_V_per_m2": -17.8, "asymmetry": 0.91, "isotope": "33S", "quadrupole_coupling_size_MHz": 29.9, "highest_NQR_line_MHz": 16.9}, "S3": {"Vzz_1e21_V_per_m2": -18.2, "asymmetry": 0.88, "isotope": "33S", "quadrupole_coupling_size_MHz": 30.5, "highest_NQR_line_MHz": 17.1}}}, "structure": {"cell": {"a": 6.952, "b": 10.033, "c": 10.452, "alpha": 64.95, "beta": 74.97, "gamma": 78.68}, "sites": [["C", "2i", 0.1125, 0.4834, 0.1804], ["C", "2i", 0.178, 0.0495, 0.523], ["C", "2i", 0.2305, 0.9057, 0.1055], ["C", "2i", 0.2619, 0.1102, 0.8624], ["C", "2i", 0.328, 0.4421, 0.9673], ["C", "2i", 0.3536, 0.8006, 0.5523], ["H", "2i", -0.0046, 0.3791, 0.3917], ["H", "2i", 0.0515, 0.9544, 0.743], ["H", "2i", 0.09, 0.434, 0.688], ["H", "2i", 0.06, 0.238, 0.9613], ["H", "2i", 0.1587, 0.7791, 0.3182], ["H", "2i", 0.2378, 0.6619, 0.8454], ["H", "2i", 0.3359, 0.6947, 0.2146], ["H", "2i", 0.4309, 0.3077, 0.5475], ["H", "2i", 0.475, 0.5905, 0.632], ["O", "2i", 0.1011, 0.1777, 0.4885], ["O", "2i", 0.2888, 0.1961, 0.7353], ["O", "2i", 0.4393, 0.4032, 0.8742], ["N", "2i", 0.0135, 0.4798, 0.3109], ["N", "2i", 0.1085, 0.601, 0.0621], ["N", "2i", 0.1285, 0.028, 0.1093], ["N", "2i", 0.1511, 0.1394, 0.9747], ["N", "2i", 0.1528, 0.9414, 0.6551], ["N", "2i", 0.2303, 0.5761, 0.9469], ["N", "2i", 0.2299, 0.7776, 0.2212], ["N", "2i", 0.2477, 0.8036, 0.6735], ["N", "2i", 0.4534, 0.6755, 0.5381], ["S", "2i", 0.2641, 0.3304, 0.1578], ["S", "2i", 0.3447, 0.9695, 0.4044], ["S", "2i", 0.3609, 0.9182, 0.9339]], "relaxed_in": "r²SCAN+rVV10", "starting_structure": "a measured one from the Crystallography Open Database"}, "ground_state": {"method": "r²SCAN+rVV10", "program": "dft", "energy_above_hull_meV_per_atom": 181, "magnetic_order": "none"}, "notes_on_the_results": {"notes": ["By Löwdin's projections, N2's p orbital along the axis of Vzz holds 0.99 electrons, and the two across it 1.43 each on average; N3's p orbital along the axis of Vzz holds 0.99 electrons, and the two across it 1.44 each on average; N7's p orbital along the axis of Vzz holds 1.70 electrons, and the two across it 1.28 each on average. These counts move charge from anions to cations, so they compare only between sites with like neighbours, and to about 0.03 electron. In our tests such counts followed large changes of a gradient, but not always those of about 10%.", "Where the asymmetry is near 1, Vzz's sign and axis say little.", "The remaining notes are on the crystal's structure and ground state.", "Its volume ends 8% smaller than in the measured structure from which it began. The calculation leaves out thermal and zero-point expansion."]}, "run_times": {"this_property": ["r²SCAN+rVV10 single point with electric field gradients (60 atoms, 72 k-points): 44 s on 16 vCPUs (Intel Xeon).", "r²SCAN+rVV10 single point (60 atoms, 72 k-points): 45 s on 16 vCPUs (AMD EPYC).", "Together these used 24 vCPU-minutes."]}}